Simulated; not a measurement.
{"material": "amorphous In₅₀Zn₅₀ oxide", "family": "amorphous oxide semiconductors", "design": {"base": "Zn", "second": "In", "second_percent": 50, "third": null, "third_percent": 0, "fourth": null, "fourth_percent": 0}, "nominal_atomic_percent": {"In": 22.22, "O": 55.56, "Zn": 22.22}, "method": "The learned potential PET-MAD-S 1.6 cooled 6 melts of about 99 atoms (starting temperature 2900 to 3400 K) at 63 to 75 K/ps, with its pressure corrected to DFT's, to 45% of their starting temperature, and then to 300 K in a few ps. r²SCAN+rVV10 then relaxed each glass's atoms and volume at 0 K. Springs kept the hot anions from pairing. So fast a quench leaves more disorder than a real glass has, and the composition may really crystallise or unmix. VASP then calculated the cells in r²SCAN+rVV10 at one k-point, without spin. A cell counts as relaxed if no force is over 0.15 eV/Å. A learned potential proposes how the ions follow a strain or a field, and directions in which it slides are pinned. That can leave one cell's modulus a fifth too high. The moduli are Voigt's averages, an upper bound. Neighbours are counted within 1.32 times the cation's usual distance to its three nearest anions, and their means are over the cations. The mean bond length averages each kind of bond's median. The formation energy is from the elements' crystals and molecules, whose runs had their own cutoff and k-meshes, with no correction. The electrons' responses are plain r²SCAN's. ε∞ is from our DFT code, by perturbation theory on a 3×3×3 mesh, with the cells as VASP had relaxed them. The ions' part of κ is VASP's, with Born charges from a finite field at one k-point. The spectrum is VASP's, of independent electrons on a 3×3×3 mesh, with the empty bands raised by HSE06's shift. Tauc's line is fitted where α is 30,000 to 200,000 per cm, and no gap is given where it ends well below the cells' lowest transitions. The index is at 633 nm, from our DFT code's ε∞, with that spectrum's dispersion.", "check_against_measurements": {"summary": "Against measurements on dense films and bulk glasses of oxides and oxynitrides, this method's mean error, and its root-mean-square error in a change, were: density 1% low and 5% (45 cases); Young's modulus 18% low and 21% (29 cases); index 1% high and 3% (34 cases); dielectric constant κ 3% low and 37% (76 cases); Tauc gap 13% low and 23% (31 cases, and 1 with no value). Over amorphous materials of all sorts, they were 1% high and 2% for 50 bond lengths, and 1% high and 13% for 53 coordination numbers. No formation energy or thermal conductivity was compared. Those cases had ε∞ from VASP's finite field at one k-point, so the index and κ with our DFT code's ε∞ haven't been compared with measurements.", "properties": {"density": {"bar": "met", "least_change_taken_as_resolved": "12%"}, "Young's modulus": {"bar": "missed, with an error in a change of 21% (23% among films), against a bar of 11% and 64% for predicting no change", "least_change_taken_as_resolved": "26%"}, "refractive index": {"bar": "missed, with an error in a change of 4.1% among films, against a bar of 3.5% and 19% for predicting no change", "least_change_taken_as_resolved": "7%"}, "dielectric constant κ": {"bar": "missed, with an error in a change of 37% (45% among films), against a bar of 15% and 90% for predicting no change", "least_change_taken_as_resolved": "57%"}, "mean bond length": {"bar": "missed, with an error in a change of 2.7% among films, against a bar of 2% and 22% for predicting no change", "least_change_taken_as_resolved": "4%"}, "mean coordination number": {"bar": "missed, with an error in a change of 13% (15% among films), against a bar of 10% and 69% for predicting no change", "least_change_taken_as_resolved": "17%"}}}, "density_g_per_cm3": {"mean": 6.392, "standard_error": 0.025, "cells": 6}, "youngs_modulus_gpa": {"mean": 101.984, "standard_error": 3.694, "cells": 5}, "refractive_index": {"mean": 2.224, "standard_error": 0.007, "cells": 4}, "static_dielectric_constant": {"mean": 15.372, "standard_error": 1.08, "cells": 4}, "mean_coordination": {"mean": 4.833, "standard_error": 0.033, "cells": 6}, "mean_bond_length_angstrom": {"mean": 2.084, "standard_error": 0.002, "cells": 6}, "formation_energy_ev_per_atom": {"mean": -1.676, "standard_error": 0.002, "cells": 6}, "reuss_lower_bound_on_youngs_modulus_gpa": 89.334, "neighbours": {"In": {"O": {"number": 5.455, "median_distance_angstrom": 2.156}}, "O": {"In": {"number": 2.182, "median_distance_angstrom": 2.156}, "Zn": {"number": 1.685, "median_distance_angstrom": 1.99}}, "Zn": {"O": {"number": 4.212, "median_distance_angstrom": 1.99}}}, "notes_on_the_results": {"remarks": ["Cell 6 gave no elastic constants. They came out unstable, which this method's noise can cause.", "HSE06's highest filled and lowest empty levels at Γ, which may be a defect's, lie 2.09, 2.15, 1.93, 2.13 eV apart in the cells. It puts the six levels on each side of the gap 1.18 eV further apart, on average, than r²SCAN does.", "No Tauc gap is given, since the fitted line ends below the cells' lowest transitions.", "The cells' own indices are 2.212, 2.213, 2.243, 2.227, and those cells' mean density is 6.361 g/cm³.", "These cells' mean spectrum absorbs at the index's wavelength (α is about 2,000 cm⁻¹), so that figure is the real part."]}, "run_times": ["r²SCAN response to a field in our DFT code, 4 runs (99 atoms): 29 to 34 s each on one H100."]}